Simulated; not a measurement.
{"formula": "CaSiSe3", "space_group": "P2_1/c", "property": "relaxed structure and formation energy", "method": {"name": "r²SCAN+rVV10", "program": "dft"}, "notes": ["A learned potential took the relaxation's first steps, and DFT finished it. No distortion of lower symmetry was looked for, except any that an order of spins or orbitals brings, so the crystal may be unstable against one.", "The hull is built from a list of measured and predicted phases of these elements, in the same method. Most of those were relaxed by a learned potential and then loosely by DFT, which in a few left the potential's cell as it was.", "A label such as Se1 counts that element's sites, in the structure's order.", "The formation energy is relative to fcc Ca, diamond Si and trigonal Se.", "Our list of phases has no other structure of this formula, so none was compared.", "The gap in r²SCAN+rVV10 is typically 20 to 30% too narrow, by our tests."], "structure": {"cell": {"a": 7.301, "b": 7.185, "c": 11.689, "beta": 113.87}, "sites": [["Ca", "4e", 0.2418, 0.1366, 0.2336], ["Si", "4e", 0.3578, 0.606, 0.3768], ["Se", "4e", 0.1436, 0.6694, 0.8675], ["Se", "4e", 0.3056, 0.1565, 0.9807], ["Se", "4e", 0.3501, 0.5193, 0.1924]], "relaxed_in": "r²SCAN+rVV10", "before_relaxation": {"source": "a calculated one from the Alexandria database", "space_group": "P2_1/c", "cell": {"a": 7.386, "b": 7.365, "c": 11.857, "beta": 113.32}, "sites": [["Ca", "4e", 0.2468, 0.1323, 0.2427], ["Si", "4e", 0.3572, 0.5996, 0.3774], ["Se", "4e", 0.1401, 0.6805, 0.8657], ["Se", "4e", 0.3097, 0.1562, 0.9851], ["Se", "4e", 0.3536, 0.5051, 0.1963]]}}, "values": {"formation_energy_eV_per_atom": -1.161, "energy_above_hull_meV_per_atom": 76, "cohesive_energy_eV_per_atom": 4.19, "band_gap_eV": 2.22, "gap_is_direct": false, "least_direct_gap_eV": 2.41, "density_g_per_cm3": 3.61, "volume_Å3_per_atom": 28.03, "magnetic_order": "none", "dimensions_of_bonding": 3, "is_polar": false, "nearest_neighbours_Å": {"Si–Se": 2.22, "Ca–Se": 2.87}, "neighbours": {"Ca": "6 Se at 2.87 to 3.18 Å", "Si": "4 Se (2 at 2.22, 1 at 2.36 and 1 at 2.37 Å) [SiSe₄ tetrahedron, angles 96 to 116°]", "Se1": "1 Si at 2.22 Å and 2 Ca at 2.93 and 2.95 Å", "Se2": "2 Si at 2.36 and 2.37 Å (84° apart) and 2 Ca at 3.11 and 3.18 Å", "Se3": "1 Si at 2.22 Å and 2 Ca at 2.87 and 2.95 Å"}, "shortest_distances_of_other_pairs_Å": {"Si–Si": 3.18, "Ca–Si": 3.65}, "lowest_mixture_of_other_formulas": [{"formula": "SiSe2", "space_group": "P2_1/c", "share_of_atoms": 0.6, "formation_energy_eV_per_atom": -0.504, "structure_is_by_analogy": true}, {"formula": "CaSe", "space_group": "Fm-3m", "share_of_atoms": 0.4, "formation_energy_eV_per_atom": -2.337, "structure_is_from": "the Materials Project"}], "energy_above_that_mixture_meV_per_atom": 76}, "notes_on_the_results": {"notes": ["Through its 6 Se, Ca shares edges with 2 Si, and corners with 6 Ca (Ca–Se–Ca 123 to 150°) and 4 Si. Through its 4 Se, Si shares edges with 2 Ca and 1 Si, and corners with 4 Ca.", "The SiSe₂ in the mixture lies 15 meV per atom below a measured form, which is in space group Ibam (COD 2107125).", "No moments survive from a start with parallel spins.", "The band gap is indirect, from the zone-boundary point k = (0.5, 0, 0) to a point near k = (0, 0.26, 0). The least direct gap lies at a point near k = (0.17, 0, −0.08). Here k is in the reciprocal axes of the conventional cell."], "on_the_method": {"known_error": "On compounds with a large volume per atom in our tests, it missed measured formation enthalpies by 0.06 eV per atom and volumes by 1.7% on average. Its competing phases and elements may have used any of our builds. Put on one zero, their energies agreed within 0.13 meV per atom in nine of ten, but about one magnetic run in fifty ended in another state."}}, "run_times": {"relaxation_and_ground_state": ["The learned potential PET-MAD, first guess at the structure, which DFT may not use (20 atoms): 13 s on 4 vCPUs (Intel Xeon).", "r²SCAN+rVV10 single point, 2 runs (20 atoms): 12 s (18 k-points, spin-polarised) and 14 s (72 k-points) on 16 vCPUs (AMD EPYC).", "r²SCAN+rVV10 relaxation (20 atoms, 18 k-points, 6 steps): 14 s on 16 vCPUs (AMD EPYC).", "r²SCAN+rVV10 single point with band energies, 4 runs (20 atoms, 24 k-points): from 7 s (bands at 11 k-points) to 26 s (bands at 70 k-points) on 16 vCPUs (AMD EPYC), summing to 60 s.", "Together these used 28 vCPU-minutes."]}}